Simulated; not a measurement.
{"formula": "Ba3WO6", "space_group": "C2/m", "property": "refractive index and optical absorption", "method": {"name": "r²SCAN by independent particles, moved to HSE06's gap, without excitons, local fields, phonons or spin–orbit coupling", "program": "dft", "known_error": "In our tests on 54 crystals with direct gaps over 1.2 eV, it missed the refractive index measured below the gap by 3% on average, while Abbe numbers were about a quarter too high, and absorption near the edge was often only half the measured."}, "notes": ["If p, d or f levels of W form a band edge, spin–orbit coupling mixes them, which can brighten a weak or forbidden transition, though not one that parity forbids.", "The onsets share the error of HSE06's gap. In our tests on 35 oxides of early transition metals to which it gave over 4 eV, HSE06's gap was always wider than the measured one, mostly an edge of absorption, by 1.0 eV on average.", "Coordinates of k are in the reciprocal axes of the conventional cell.", "The remaining notes are on the crystal's structure and ground state.", "In a wide-gap oxide of Ti, V, Nb, Ta, Mo or W, the gap in r²SCAN is typically 0 to 15% below the measured edge of absorption, by our tests."], "values": {"refractive_index_at_long_wavelengths": 2.04, "electronic_permittivity": 4.15, "refractive_index_at_589_nm": 2.09, "refractive_index_at_589_nm_by_polarisation": {"along b": 2.08, "at 15° from a": 2.08, "at 49° from c": 2.11}, "birefringence_at_long_wavelengths": 0.025, "birefringence_at_589_nm": 0.03, "abbe_number": 27, "onset_of_direct_absorption_at_1_per_μm_eV": 4.67, "onset_above_band_gap_eV": 0.63, "onset_of_direct_absorption_at_10_per_μm_eV": 5.01, "direct_absorption_at_589_nm_per_μm": 0, "efficiency_of_an_ideal_solar_cell_0.5_μm_thick_by_direct_absorption_percent": 0.0}, "structure": {"cell": {"a": 10.536, "b": 6.11, "c": 6.317, "beta": 123.55}, "sites": [["Ba", "2a", 0, 0, 0], ["Ba", "4i", 0.2435, 0, 0.7283], ["W", "2d", 0, 0.5, 0.5], ["O", "4i", 0.2951, 0, 0.1988], ["O", "8j", 0.0583, 0.2774, 0.3519]], "relaxed_in": "r²SCAN", "starting_structure": "a calculated one from the Alexandria database"}, "ground_state": {"method": "r²SCAN", "program": "dft", "energy_above_hull_meV_per_atom": 30, "magnetic_order": "none"}, "notes_on_the_results": {"notes": ["Every transition is moved up by 0.98 eV, which makes the least direct gap 4.44 eV, as in HSE06. The band gap in HSE06 is 4.04 eV, and without phonons nothing is absorbed between the two.", "The transition across r²SCAN's least direct gap, at the zone-boundary point k = (1, 0, 0), is forbidden or nearly so: its Kane energy 2|p|²/m is under 0.01 eV. The first transition at that point whose mean Kane energy is 1 eV or more lies 1.09 eV higher.", "The polarisations' onsets lie close together: their spread, from where one reaches 1 per μm to where all do, is 0.06 eV.", "Up to 11 eV, the mean ε₂, smoothed, has peaks of 7.8 at 5.9 eV, 3.2 at 7.2 eV and 5.0 at 8.7 eV.", "The remaining notes are on the crystal's structure and ground state.", "The crystal lies 30 meV per atom above another structure of this formula, one built by analogy with a form of Sr₃WO₆, in space group P1."]}, "run_times": {"this_property": ["HSE06 single point with band energies (10 atoms, 3×3×3 k-mesh, bands at 7 k-points): 13 s on 16 vCPUs (AMD EPYC).", "r²SCAN single point with independent-particle optics, 2 runs (10 atoms, 105 k-points): 9 s (1 k-point for the optics, 38 empty bands) and 2.6 min (55 empty bands) on 4 vCPUs (AMD EPYC).", "Together these used 15 vCPU-minutes."]}}